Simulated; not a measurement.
{"formula": "ScHf3S6", "space_group": "C2/m", "property": "plasma frequency and Fermi velocity", "method": {"name": "r²SCAN", "program": "The DFT code and BoltzTraP2 26.3.1", "known_error": "In our tests on 28 metals, its plasma frequencies missed the measured ones by 13% in the median and were mostly too high, most of all in the magnets Fe and FeSn, at 1.7 and 2.6 times the measured."}, "notes": ["BoltzTraP2 interpolated the bands from 831 irreducible k-points. The sums over the Fermi surface are at 300 K, without spin–orbit coupling. The plasma frequency is Drude's, unscreened. All electrons are taken to have one mean free path λ, which isn't calculated. Correlations that make electrons heavier are left out."], "structure": {"cell": {"a": 6.294, "b": 10.787, "c": 6.261, "beta": 109.59}, "sites": [["Sc", "2a", 0, 0, 0], ["Hf", "2d", 0, 0.5, 0.5], ["Hf", "4g", 0, 0.328, 0], ["S", "4i", 0.2533, 0, 0.7522], ["S", "8j", 0.2474, 0.3322, 0.7434]], "relaxed_in": "r²SCAN", "starting_structure": "a calculated one, made by putting other elements into a structure from the Materials Project or the Crystallography Open Database and relaxing it with the learned potential PET-OMat"}, "values": {"plasma_frequency_eV": 4.02, "rms_fermi_velocity_1e5_m_per_s": 5.12, "resistivity_times_mean_free_path_1e-16_ohm_m2": 16.6, "lowest_plasma_frequency_eV": 3.37, "highest_plasma_frequency_eV": 4.36, "resistivity_times_mean_free_path_along_best_axis_1e-16_ohm_m2": 14.6, "resistivity_times_mean_free_path_along_worst_axis_1e-16_ohm_m2": 21.5}, "ground_state": {"method": "r²SCAN", "program": "dft", "energy_above_hull_meV_per_atom": 16, "magnetic_order": "none"}, "notes_on_the_results": {"notes": ["The plasma frequency is 4.36 eV at 5° from [101], 4.25 along b and 3.37 at 5° from [10−1], with a root mean square of 4.02. On their own k-mesh, these sums have 0.47 states per eV and atom at the Fermi level.", "The resistivity times λ is 14.6 × 10⁻¹⁶ Ω m² at 11° from [101], 15.1 along b and 21.5 at 11° from [10−1], with a harmonic mean of 16.6."]}, "run_times": {"this_property": ["r²SCAN single point with band energies, 5 runs (10 atoms, 240 k-points): from 12 s (bands at 129 k-points) to 28 s (bands at 831 k-points) on 16 vCPUs (AMD EPYC), summing to 1.7 min.", "BoltzTraP2, band interpolation and Boltzmann transport, 3 runs (10 atoms, 3 bands): from 3 s (129 irreducible k-points) to 6 s (831 irreducible k-points) on 4 vCPUs (AMD EPYC), summing to 12 s.", "Together these used 28 vCPU-minutes."]}}